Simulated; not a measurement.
{"formula": "Hf9V4S", "space_group": "P6_3/mmc", "property": "relaxed structure and formation energy", "method": {"name": "r²SCAN", "program": "dft", "known_error": "On magnetic metals in our tests, it missed measured formation enthalpies by 0.08 eV per atom and volumes by 2% on average. Its competing phases and elements may have used any of our builds. Put on one zero, their energies agreed within 0.13 meV per atom in nine of ten, but about one magnetic run in fifty ended in another state."}, "notes": ["A learned potential took the relaxation's first steps, and DFT finished it. No distortion of lower symmetry was looked for, except any that an order of spins or orbitals brings, so the crystal may be unstable against one.", "The values with spin–orbit coupling rest on a further run, with no atom moved and the spins started along c. All the others leave it out.", "The hull is built from a list of measured and predicted phases of these elements, in the same method. Most of those were relaxed by a learned potential and then loosely by DFT, which in a few left the potential's cell as it was.", "In our tests the cohesive energies of 22 transition metals missed by 0.4 eV per atom on average, and a compound carries its elements' errors in proportion.", "The states at the Fermi level are averaged over about 0.1 eV.", "A label such as Hf1 counts that element's sites, in the structure's order.", "The formation energy is relative to hcp Hf, bcc V and orthorhombic S₈.", "Our list of phases has no other structure of this formula, so none was compared."], "caution": "Some of these results are doubtful; see the notes after them.", "structure": {"cell": {"a": 8.543, "c": 8.408}, "sites": [["Hf", "6h", 0.5431, 0.0862, 0.25], ["Hf", "12k", 0.1958, 0.3916, 0.0498], ["V", "2a", 0, 0, 0], ["V", "6h", 0.8929, 0.7858, 0.25], ["S", "2c", "1/3", "2/3", 0.25]], "relaxed_in": "r²SCAN", "before_relaxation": {"source": "a calculated one from the Materials Project", "space_group": "P6_3/mmc", "cell": {"a": 8.579, "c": 8.413}, "sites": [["Hf", "6h", 0.5439, 0.0878, 0.25], ["Hf", "12k", 0.1956, 0.3912, 0.0511], ["V", "2a", 0, 0, 0], ["V", "6h", 0.893, 0.786, 0.25], ["S", "2c", "1/3", "2/3", 0.25]]}}, "values": {"formation_energy_eV_per_atom": -0.226, "energy_above_hull_meV_per_atom": 24, "cohesive_energy_eV_per_atom": 5.86, "band_gap_eV": 0.0, "states_at_fermi_level_per_eV_per_atom": 0.99, "unenhanced_sommerfeld_coefficient_mJ_per_K2_per_mol_of_atoms": 2.33, "density_g_per_cm3": 11.51, "volume_Å3_per_atom": 18.98, "magnetic_order": "ferrimagnetic", "kind_of_order_is_decided_in_this_method": false, "net_moment_μB_per_formula_unit": 0.18, "formation_energy_with_spin_orbit_eV_per_atom": -0.232, "band_gap_with_spin_orbit_eV": 0.0, "states_at_fermi_level_with_spin_orbit_per_eV_per_atom": 0.96, "dimensions_of_bonding": 3, "is_polar": false, "nearest_neighbours_Å": {"V–V": 2.63, "Hf–S": 2.64, "Hf–V": 2.84}, "neighbours": {"Hf1": "2 V at 2.90 Å, 1 S at 3.10 Å and 10 Hf (2 at 3.17, 4 at 3.18 and 4 at 3.21 Å)", "Hf2": "1 S at 2.64 Å, 4 V (1 at 2.84, 1 at 2.93 and 2 at 3.02 Å) and 9 Hf at 3.02 to 3.52 Å", "V1": "6 V at 2.63 Å and 6 Hf at 2.93 Å [icosahedron]", "V2": "4 V (2 at 2.63 and 2 at 2.74 Å) and 8 Hf (2 at 2.84, 2 at 2.90 and 4 at 3.02 Å) [icosahedron]", "S": "9 Hf (6 at 2.64 and 3 at 3.10 Å)"}, "lowest_mixture_of_other_formulas": [{"formula": "Hf", "share_of_atoms": 0.5}, {"formula": "V", "share_of_atoms": 0.286}, {"formula": "Hf2S", "space_group": "P6_3/mmc", "share_of_atoms": 0.214, "formation_energy_eV_per_atom": -1.17, "structure_is_from": "the Materials Project"}], "energy_above_that_mixture_meV_per_atom": 24}, "notes_on_the_results": {"notes": ["The relaxed crystal is itself among the listed phases, one from the Materials Project, and the Materials Project or the COD lists a sample in its space group.", "The magnetic order is undecided, since the lowest states are too close to rank with confidence. DFT often gives a metal weak moments that the real one lacks, so this one's may not be real."]}, "run_times": {"relaxation_and_ground_state": ["r²SCAN single point (28 atoms, 3×3×3 k-mesh, spin-polarised): 91 s on 4 vCPUs (AMD EPYC).", "r²SCAN single point, 20 runs: from 13 s (28 atoms, 5×5×5 k-mesh, light settings) to 5.3 min (56 atoms, 90 k-points, spin-polarised, light settings) on 16 vCPUs (AMD EPYC), summing to 27 min.", "r²SCAN relaxation, 5 runs (spin-polarised): from 63 s (28 atoms, 5×5×5 k-mesh, 2 steps) to 8.8 min (56 atoms, 108 k-points, 6 steps) on 16 vCPUs (AMD EPYC), summing to 14 min.", "r²SCAN single point with band energies (28 atoms, 6×6×6 k-mesh, bands at 105 k-points, spin-polarised): 4.7 min on 16 vCPUs (AMD EPYC).", "r²SCAN single point with density of states (28 atoms, 4×4×4 k-mesh, 8×8×8 k-mesh for the density of states, spin-polarised): 2.2 min on 16 vCPUs (AMD EPYC).", "r²SCAN+SOC single point with density of states (28 atoms, 4×4×4 k-mesh, 8×8×8 k-mesh for the density of states): 13 min on 16 vCPUs (AMD EPYC).", "Together these used 16 vCPU-hours."]}}